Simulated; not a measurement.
{"formula": "SrLaFeTiO6", "space_group": "F-43m", "property": "band gap and magnetic moments under pressure", "method": {"name": "r²SCAN+U (U = 2.5 eV on Fe and 1.4 eV on Ti), from cells of slightly less and more volume with the shape and atoms relaxed, at 0 K", "program": "dft", "known_error": "In our tests of r²SCAN on nine mostly stiff crystals without moments, the gap's dE/d ln V was on average 1.0 eV from the measured one and its dE/dP 7 meV per GPa, though a soft crystal's error per GPa can be many times that, and those tests say nothing of a magnet's slopes."}, "notes": ["The remaining notes are on the crystal's structure and ground state.", "In our tests on oxides, the gap in r²SCAN with a U missed measured ones by 0.5 eV on average, and was about as often too wide as too narrow.", "r²SCAN+U can choose the wrong magnetic order, or give one to a crystal that really has none."], "caution": "Some of these results are doubtful; see the notes after them.", "structure": {"cell": {"a": 7.842}, "sites": [["Sr", "4a", 0, 0, 0], ["La", "4b", 0.5, 0.5, 0.5], ["Fe", "4c", 0.25, 0.25, 0.25], ["Ti", "4d", 0.75, 0.75, 0.75], ["O", "24g", 0.5029, 0.25, 0.25]], "relaxed_in": "r²SCAN+U (U = 2.5 eV on Fe and 1.4 eV on Ti)", "starting_structure": "a calculated one from the Materials Project"}, "values": {"gap_slope_with_pressure_meV_per_GPa": null, "gap_slope_with_log_volume_eV": null, "least_direct_gap_slope_with_log_volume_eV": null, "log_moment_slope_with_log_volume": null, "hydrostatic_bulk_modulus_GPa": null}, "ground_state": {"method": "r²SCAN+U", "program": "dft", "energy_above_hull_meV_per_atom": 43, "band_gap_eV": 2.5, "magnetic_order": "antiferromagnetic"}, "notes_on_the_results": {"notes": ["Under pressure the cell's shape doesn't follow smoothly, so the numbers that follow may be far off, and don't count as results. With 2% less and more volume (steps of 0.02 in ln V), and the shape and atoms relaxed, in the same magnetic order, the pressure changes by +3.90 and −2.80 GPa, which is a bulk modulus of 168 GPa. The r²SCAN+U gap changes by −18 meV when squeezed and by +45 meV when stretched. Those make no single slope. The squeezed side alone gives a dE/d ln V of 0.88 eV and the stretched side 2.27, and neither counts as a result. The least direct gap changes by −17 meV when squeezed and by +50 meV when stretched. Those make no single slope. The squeezed side alone gives a dE/d ln V of 0.83 eV and the stretched side 2.52, and neither counts as a result. The integral of the spin density's size, which is 0.49 μB per atom, changes by −0.11% when squeezed and by +0.17% when stretched, so d ln m/d ln V is 0.07.", "A small strain leads to a lower energy, so the structure may be unstable, and these results are for it with its symmetry kept."]}, "run_times": {"this_property": ["r²SCAN+U relaxation in a fixed cell, 7 runs (20 atoms, 196 k-points, spin-polarised): from 25 s (2 steps) to 74 s (8 steps) on 16 vCPUs (AMD EPYC), summing to 6.1 min.", "r²SCAN+U single point with band energies, 3 runs (20 atoms, 196 k-points, bands at 26 k-points, spin-polarised): 16 to 24 s each on 16 vCPUs (AMD EPYC), summing to 59 s.", "Together these used 1.9 vCPU-hours."]}}